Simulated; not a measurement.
{"formula": "Sc2Ga9Al", "space_group": "P4/mmm", "property": "plasma frequency and Fermi velocity", "method": {"name": "r²SCAN", "program": "The DFT code and BoltzTraP2 26.3.1", "known_error": "In our tests on 28 metals, its plasma frequencies missed the measured ones by 13% in the median and were mostly too high, most of all in the magnets Fe and FeSn, at 1.7 and 2.6 times the measured."}, "notes": ["BoltzTraP2 interpolated the bands from 1656 irreducible k-points. The sums over the Fermi surface are at 300 K, without spin–orbit coupling. The plasma frequency is Drude's, unscreened. All electrons are taken to have one mean free path λ, which isn't calculated. Correlations that make electrons heavier are left out."], "structure": {"cell": {"a": 4.066, "c": 12.377}, "sites": [["Sc", "2g", 0, 0, 0.3367], ["Ga", "1c", 0.5, 0.5, 0], ["Ga", "2e", 0, 0.5, 0.5], ["Ga", "2h", 0.5, 0.5, 0.3345], ["Ga", "4i", 0, 0.5, 0.1637], ["Al", "1a", 0, 0, 0]], "relaxed_in": "r²SCAN", "starting_structure": "a calculated one from the Alexandria database"}, "values": {"plasma_frequency_eV": 6.33, "rms_fermi_velocity_1e5_m_per_s": 8.06, "resistivity_times_mean_free_path_1e-16_ohm_m2": 10.9, "lowest_plasma_frequency_eV": 5.4, "highest_plasma_frequency_eV": 6.75, "resistivity_times_mean_free_path_along_best_axis_1e-16_ohm_m2": 9.88, "resistivity_times_mean_free_path_along_worst_axis_1e-16_ohm_m2": 13.9}, "ground_state": {"method": "r²SCAN", "program": "dft", "energy_above_hull_meV_per_atom": 74, "magnetic_order": "none"}, "notes_on_the_results": {"notes": ["The plasma frequency is 6.75 eV in the ab plane and 5.40 along c, with a root mean square of 6.33. On their own k-mesh, these sums have 0.40 states per eV and atom at the Fermi level.", "The resistivity times λ is 9.88 × 10⁻¹⁶ Ω m² in the ab plane and 13.9 along c, with a harmonic mean of 10.9."]}, "run_times": {"this_property": ["r²SCAN single point with band energies (12 atoms, 256 k-points, bands at 50 k-points): 13 s on 4 vCPUs (AMD EPYC).", "r²SCAN single point with band energies, 8 runs (12 atoms, 256 k-points): from 10 s (bands at 112 k-points) to 44 s (bands at 1,656 k-points) on 16 vCPUs (AMD EPYC), summing to 2.5 min.", "BoltzTraP2, band interpolation and Boltzmann transport, 5 runs (12 atoms, 8 bands): from 9 s (50 irreducible k-points) to 34 s (1,656 irreducible k-points) on 4 vCPUs (AMD EPYC), summing to 91 s.", "Together these used 47 vCPU-minutes."]}}